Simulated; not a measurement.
{"formula": "Fr2Li2GeO4", "space_group": "P-1", "property": "relaxed structure and formation energy", "method": {"name": "r²SCAN", "program": "dft", "known_error": "On oxides and halides in our tests, it missed measured formation enthalpies by 0.07 eV per atom and volumes by 1% on average."}, "notes": ["The values with spin–orbit coupling rest on a further run, with no atom moved. All the others leave it out.", "The hull is built from a list of measured and predicted phases of these elements, in the same method. Most of those were relaxed by a learned potential and then loosely by DFT, which in a few left the potential's cell as it was.", "A label such as Fr1 counts that element's sites, in the structure's order.", "Our list of phases has no other structure of this formula, so none was compared.", "Nearly all the compounds of Fr from which the hull is built are copies of like elements' compounds, so a missing competing phase is likelier than usual.", "Francium has no stable isotope, so this crystal is radioactive.", "The gap in r²SCAN is typically 20 to 30% too narrow, by our tests."], "structure": {"cell": {"a": 5.723, "b": 5.891, "c": 9.747, "alpha": 83.96, "beta": 76.65, "gamma": 87.17}, "sites": [["Fr", "2i", 0.0159, 0.15, 0.2938], ["Fr", "2i", 0.2815, 0.734, 0.0159], ["Li", "2i", 0.1954, 0.5855, 0.4233], ["Li", "2i", 0.4348, 0.1842, 0.4406], ["Ge", "2i", 0.3637, 0.3182, 0.6985], ["O", "2i", 0.1446, 0.3599, 0.5924], ["O", "2i", 0.2408, 0.1994, 0.87], ["O", "2i", 0.4086, 0.8591, 0.4021], ["O", "2i", 0.4798, 0.4318, 0.2971]], "relaxed_in": "r²SCAN", "before_relaxation": {"source": "a guess, made by putting other elements into another crystal's structure, with its cell estimated from like compounds, by learned potentials and a fit to DFT's volumes", "space_group": "P-1", "cell": {"a": 5.756, "b": 5.906, "c": 9.712, "alpha": 84.39, "beta": 76.6, "gamma": 86.72}, "sites": [["Fr", "2i", 0.012, 0.1498, 0.2908], ["Fr", "2i", 0.283, 0.7299, 0.0165], ["Li", "2i", 0.1935, 0.588, 0.4216], ["Li", "2i", 0.4315, 0.1842, 0.4399], ["Ge", "2i", 0.3639, 0.317, 0.703], ["O", "2i", 0.1452, 0.3592, 0.5929], ["O", "2i", 0.2374, 0.1984, 0.8774], ["O", "2i", 0.4029, 0.8614, 0.4007], ["O", "2i", 0.481, 0.4284, 0.2912]]}}, "values": {"formation_energy_eV_per_atom": -1.923, "energy_above_hull_meV_per_atom": 0, "band_gap_eV": 3.73, "gap_is_direct": false, "least_direct_gap_eV": 3.84, "density_g_per_cm3": 6.23, "volume_Å3_per_atom": 17.66, "magnetic_order": "none", "formation_energy_with_spin_orbit_eV_per_atom": -1.926, "band_gap_with_spin_orbit_eV": 3.72, "least_direct_gap_with_spin_orbit_eV": 3.81, "dimensions_of_bonding": 3, "is_polar": false, "nearest_neighbours_Å": {"Ge–O": 1.74, "Li–O": 1.89, "Fr–O": 2.96}, "neighbours": {"Fr1": "10 O at 3.07 to 4.02 Å, 6 Li at 3.09 to 3.68 Å, 2 Ge at 3.58 and 3.72 Å and 2 Fr at 3.78 and 3.84 Å [1 more O at 4.32 Å]", "Fr2": "6 O at 2.96 to 3.63 Å and 1 Fr at 3.62 Å [2 more O at 4.03 to 4.14 Å]", "Li1 and Li2": "4 O at 1.89 to 2.24 Å [LiO₄, with angles of 84 to 131°]", "Ge": "4 O at 1.74 to 1.80 Å [GeO₄ tetrahedron, angles 103 to 114°]", "O1": "1 Ge at 1.79 Å, 3 Li (1 at 1.98, 1 at 1.99 and 1 at 2.24 Å) and 2 Fr at 3.19 and 3.22 Å", "O2": "1 Ge at 1.74 Å and 6 Fr at 2.96 to 4.02 Å", "O3": "1 Ge at 1.80 Å, 3 Li (1 at 1.94, 1 at 2.01 and 1 at 2.03 Å) and 2 Fr at 3.07 and 3.37 Å", "O4": "1 Ge at 1.77 Å, 2 Li at 1.89 and 2.04 Å and 4 Fr at 3.21 to 3.49 Å"}, "shortest_distances_of_other_pairs_Å": {"Li–Li": 2.51, "Li–Ge": 2.59}, "lowest_mixture_of_other_formulas": [{"formula": "Li4GeO4", "space_group": "Cmcm", "share_of_atoms": 0.5, "formation_energy_eV_per_atom": -2.148, "structure_is_from": "the Materials Project"}, {"formula": "Fr4GeO4", "space_group": "P-1", "share_of_atoms": 0.5, "formation_energy_eV_per_atom": -1.665, "structure_is_by_analogy": true}], "energy_above_that_mixture_meV_per_atom": -17}, "notes_on_the_results": {"notes": ["DFT reaches this structure both by itself and after a learned potential has taken the relaxation's first steps. No distortion of lower symmetry was looked for, except any that an order of spins or orbitals brings, so the crystal may be unstable against one.", "Through its 4 O, each Li shares edges with 2 Li and 1 Ge, and corners with 3 Li (Li–O–Li 106 to 147°) and 2 Ge. Through its 4 O, Ge shares edges with 2 Li, and corners with 4 Li. That count leaves out Fr.", "The formation energy is relative to bcc Fr (a calculated form, as the solid has never been made), bcc Li, diamond Ge and O₂ molecules.", "The relaxed crystal is itself among the listed phases, one built by analogy with a form of Cs₂Li₂GeO₄.", "No moments survive from a start with parallel spins.", "The band gap is indirect, from the zone-boundary point k = (0, 0.5, 0.5) to Γ. The least direct gap lies at Γ. Here k is in the reciprocal axes of the conventional cell."]}, "run_times": {"relaxation_and_ground_state": ["The learned potential PET-MAD, first guess at the structure, which DFT may not use (18 atoms): 9 s on 4 vCPUs (Intel Xeon).", "r²SCAN single point, 3 runs (18 atoms): from 19 s (36 k-points, spin-polarised) to 27 s (140 k-points) on 16 vCPUs, summing to 66 s.", "r²SCAN single point (18 atoms, 24 k-points): 24 s on 4 vCPUs (Intel Xeon).", "r²SCAN relaxation, 2 runs (18 atoms): 78 s (24 k-points, 5 steps) and 1.7 min (36 k-points, 14 steps) on 16 vCPUs (Intel Xeon).", "r²SCAN single point with band energies, 2 runs (18 atoms, 32 k-points): 15 s (bands at 29 k-points) and 39 s (bands at 145 k-points) on 16 vCPUs (Intel Xeon).", "r²SCAN+SOC single point with band energies (18 atoms, 24 k-points, bands at 13 k-points): 65 s on 16 vCPUs (Intel Xeon).", "Together these used 1.7 vCPU-hours."]}}